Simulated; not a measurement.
{"formula": "HfRu3B", "space_group": "Pm-3m", "property": "Bader charges", "method": {"name": "r²SCAN, with Bader's analysis of the density", "program": "our DFT code", "known_error": "In our tests on over 100 crystals, our DFT code's and VASP's mean charges of an element differed by 0.01 e in the median, and by about 0.3 e at most, in perchlorates, where our DFT code's match a calculation with all the electrons."}, "notes": ["A Bader charge is not an oxidation state: in a salt it's usually smaller, and in an alloy it also counts how the atoms share the space.", "Our own script averages the atoms' charges, and gives any maximum of the density on a bond between two like atoms of a non-metal or metalloid to those atoms.", "Electrons between the atoms, as in an electride, count as an atom's unless the density has a maximum there.", "The values leave out spin–orbit coupling."], "values": {"mean_charges_e": {"Hf": 1.79, "Ru": -0.51, "B": -0.26}, "mean_basin_volumes_Å3": {"Hf": 12.7, "Ru": 16.5, "B": 6.3}}, "structure": {"cell": {"a": 4.091}, "sites": [["Hf", "1a", 0, 0, 0], ["Ru", "3c", 0, 0.5, 0.5], ["B", "1b", 0.5, 0.5, 0.5]], "relaxed_in": "r²SCAN", "starting_structure": "a calculated one, made by putting other elements into a structure from the Materials Project or the Crystallography Open Database and relaxing it with the learned potential PET-OMat"}, "ground_state": {"method": "r²SCAN", "program": "our DFT code", "energy_above_hull_meV_per_atom": 19, "magnetic_order": "none"}, "run_times": {"this_property": ["Our DFT code, r²SCAN single point with Bader charges (5 atoms, 1,372 k-points): 19 s on 4 vCPUs (AMD EPYC)."]}}